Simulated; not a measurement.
{"formula": "C14H18O6", "space_group": "P-1", "property": "electric field gradients and quadrupole couplings", "method": {"name": "r²SCAN+rVV10", "program": "dft", "known_error": "In our tests on 74 crystals, 83 quadrupole couplings of various elements lay typically 10% from the measured ones, and within 25% four times in five, though small ones can be far off."}, "notes": ["The gradients are for atoms at rest. Vzz is the tensor's principal value of largest size. A coupling is the size of eQVzz/h, for the isotope's tabulated quadrupole moment Q (Stone, IAEA, INDC(NDS)-0833, 2021). A site's number counts its element's sites in the structure's order.", "Our tests had no ²H. Where water or a CH₃, NH₃ or NH₄ group turns, a measured coupling is an average, and can be far smaller.", "The remaining notes are on the crystal's structure and ground state.", "In a crystal of molecules, the gap in r²SCAN+rVV10 was typically 35 to 45% narrower than by G₀W₀ in our tests."], "caution": "Some of these results are doubtful; see the notes after them.", "structure": {"cell": {"a": 4.705, "b": 6.625, "c": 10.78, "alpha": 84.29, "beta": 78.96, "gamma": 71.24}, "sites": [["C", "2i", 0.0162, 0.284, 0.2313], ["C", "2i", 0.0889, 0.9148, 0.3307], ["C", "2i", 0.2325, 0.0911, 0.2877], ["C", "2i", 0.2807, 0.7325, 0.4014], ["C", "2i", 0.2866, 0.6387, 0.9315], ["C", "2i", 0.3992, 0.7167, 0.0207], ["C", "2i", 0.3884, 0.4203, 0.911], ["H", "2i", 0.0343, 0.8518, 0.2516], ["H", "2i", 0.1292, 0.0246, 0.6054], ["H", "2i", 0.1295, 0.4038, 0.1954], ["H", "2i", 0.1831, 0.6432, 0.6976], ["H", "2i", 0.3024, 0.1406, 0.3677], ["H", "2i", 0.33, 0.4433, 0.4613], ["H", "2i", 0.3172, 0.8868, 0.0355], ["H", "2i", 0.3009, 0.3552, 0.8436], ["H", "2i", 0.4398, 0.0319, 0.2181], ["O", "2i", 0.0815, 0.787, 0.8692], ["O", "2i", 0.2103, 0.5556, 0.4042], ["O", "2i", 0.4818, 0.7478, 0.4549]], "relaxed_in": "r²SCAN+rVV10", "starting_structure": "a measured one from the Crystallography Open Database"}, "values": {"sites": {"C1": {"Vzz_1e21_V_per_m2": 4.23, "asymmetry": 0.16}, "C2": {"Vzz_1e21_V_per_m2": 0.96, "asymmetry": 0.6}, "C3": {"Vzz_1e21_V_per_m2": 0.78, "asymmetry": 0.83}, "C4": {"Vzz_1e21_V_per_m2": 4.21, "asymmetry": 0.82}, "C5": {"Vzz_1e21_V_per_m2": -3.26, "asymmetry": 0.38}, "C6": {"Vzz_1e21_V_per_m2": 2.18, "asymmetry": 0.12}, "C7": {"Vzz_1e21_V_per_m2": 1.93, "asymmetry": 0.22}, "H1": {"Vzz_1e21_V_per_m2": 2.75, "asymmetry": 0.03, "isotope": "2H", "quadrupole_coupling_size_MHz": 0.19, "highest_NQR_line_MHz": 0.144}, "H2": {"Vzz_1e21_V_per_m2": 2.61, "asymmetry": 0.04, "isotope": "2H", "quadrupole_coupling_size_MHz": 0.181, "highest_NQR_line_MHz": 0.137}, "H3": {"Vzz_1e21_V_per_m2": 2.63, "asymmetry": 0.05, "isotope": "2H", "quadrupole_coupling_size_MHz": 0.182, "highest_NQR_line_MHz": 0.139}, "H4": {"Vzz_1e21_V_per_m2": 2.63, "asymmetry": 0.06, "isotope": "2H", "quadrupole_coupling_size_MHz": 0.182, "highest_NQR_line_MHz": 0.139}, "H5": {"Vzz_1e21_V_per_m2": 2.74, "asymmetry": 0.02, "isotope": "2H", "quadrupole_coupling_size_MHz": 0.189, "highest_NQR_line_MHz": 0.143}, "H6": {"Vzz_1e21_V_per_m2": 2.32, "asymmetry": 0.16, "isotope": "2H", "quadrupole_coupling_size_MHz": 0.161, "highest_NQR_line_MHz": 0.127}, "H7": {"Vzz_1e21_V_per_m2": 2.81, "asymmetry": 0.07, "isotope": "2H", "quadrupole_coupling_size_MHz": 0.194, "highest_NQR_line_MHz": 0.149}, "H8": {"Vzz_1e21_V_per_m2": 2.92, "asymmetry": 0.08, "isotope": "2H", "quadrupole_coupling_size_MHz": 0.202, "highest_NQR_line_MHz": 0.156}, "H9": {"Vzz_1e21_V_per_m2": 2.72, "asymmetry": 0.04, "isotope": "2H", "quadrupole_coupling_size_MHz": 0.188, "highest_NQR_line_MHz": 0.143}, "O1": {"Vzz_1e21_V_per_m2": 17.3, "asymmetry": 0.78, "Vzz_axis": "at 30° to its shortest bond (to C)", "isotope": "17O", "quadrupole_coupling_size_MHz": 10.7, "highest_NQR_line_MHz": 2.93}, "O2": {"Vzz_1e21_V_per_m2": 12.3, "asymmetry": 0.18, "Vzz_axis": "at 45° to the line to its nearest atom, an H", "isotope": "17O", "quadrupole_coupling_size_MHz": 7.62, "highest_NQR_line_MHz": 2.27}, "O3": {"Vzz_1e21_V_per_m2": -13.2, "asymmetry": 0.32, "Vzz_axis": "at 87° to its shortest bond (to C)", "isotope": "17O", "quadrupole_coupling_size_MHz": 8.19, "highest_NQR_line_MHz": 2.41}}}, "ground_state": {"method": "r²SCAN+rVV10", "program": "dft", "energy_above_hull_meV_per_atom": 161, "magnetic_order": "none"}, "notes_on_the_results": {"notes": ["By Löwdin's projections, O1's p orbital along the axis of Vzz holds 1.25 electrons, and the two across it 1.73 each on average; O2's p orbital along the axis of Vzz holds 1.36 electrons, and the two across it 1.73 each on average; O3's p orbital along the axis of Vzz holds 1.81 electrons, and the two across it 1.49 each on average. These counts move charge from anions to cations, so they compare only between sites with like neighbours, and to about 0.03 electron. In our tests such counts followed large changes of a gradient, but not always those of about 10%.", "Where the asymmetry is near 1, Vzz's sign and axis say little.", "The remaining notes are on the crystal's structure and ground state.", "Its volume ends 9% smaller than in the measured structure from which it began. The calculation leaves out thermal and zero-point expansion."]}, "run_times": {"this_property": ["r²SCAN+rVV10 single point with electric field gradients (38 atoms, 144 k-points): 14 s on 16 vCPUs (AMD EPYC).", "r²SCAN+rVV10 single point (38 atoms, 144 k-points): 19 s on 16 vCPUs (AMD EPYC).", "Together these used 8.8 vCPU-minutes."]}}